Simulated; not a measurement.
{"formula": "CuScO2", "space_group": "P6_3/mmc", "property": "core-level binding energy in X-ray photoemission", "of": {"line": "O 1s"}, "method": {"name": "HSE06 without the valence electrons' spin–orbit coupling, with a core electron taken out of one atom in a supercell of 72 atoms, and the valence electrons relaxed (ΔSCF)", "program": "dft", "known_error": "In our tests without moments, this calculation in HSE06 missed 25 measured lines of B to Ti by 0.45 eV on average, mostly on the low side."}, "notes": ["The hole leaves the supercell charged. The DFT code adds 0.37 eV for its periodic images, with the electrons' permittivity of 4.9 to 5.8 that it gives in r²SCAN.", "Counted from the valence band's top, an energy tells as much of that top as of the atom's charge, and a spectrum that is counted from the Fermi level would lie higher.", "The energies are the calculation's own, with no measured line to set their scale. In the supercell, the DFT code's search for a lower state of the electrons was off. Satellites, vibrations and surfaces are left out.", "The remaining notes are on the crystal's structure and ground state.", "r²SCAN binds monovalent Cu in oxides too weakly against divalent Cu and the metal, by about 0.1 eV for each Cu atom in our test against measurement. So it makes Cu₂O unstable against CuO and Cu, though the real one is stable.", "r²SCAN puts Cu's and Ag's filled d levels too high, so such a compound's gap is typically 0.8 to 1.5 eV too narrow, and can close."], "values": {"binding_energy_from_the_valence_band_top_eV": 528.29, "counted_from": "the valence band's top"}, "structure": {"cell": {"a": 3.216, "c": 11.351}, "sites": [["Cu", "2c", "1/3", "2/3", 0.25], ["Sc", "2a", 0, 0, 0], ["O", "4f", "1/3", "2/3", 0.0895]], "relaxed_in": "r²SCAN", "starting_structure": "a measured one from the Crystallography Open Database"}, "ground_state": {"method": "r²SCAN", "program": "dft", "energy_above_hull_meV_per_atom": 12, "magnetic_order": "none"}, "notes_on_the_results": {"notes": ["The same calculation in plain r²SCAN gives 529.64 eV. Part of that difference is the core's own, and alike in all of the element's crystals."]}, "run_times": {"this_property": ["HSE06 single point (8 atoms, 72 k-points): 10 s on 16 vCPUs (AMD EPYC).", "r²SCAN DFPT permittivity and Born charges with their ground state (8 atoms, 243 k-points, 400-point k-mesh for the field's response in a reduced basis): 59 s on 16 vCPUs (Intel Xeon).", "pydefect, image-charge correction: 1 s on 4 vCPUs (Intel Xeon).", "HSE06 ΔSCF core-level binding energy from a ground state and a spin-polarised core-hole run (72 atoms, 2×2×2 k-mesh): 30 min on 32 vCPUs (Intel Xeon).", "r²SCAN single point (8 atoms, 72 k-points): 2 s on 4 vCPUs (AMD EPYC).", "r²SCAN ΔSCF core-level binding energy from a ground state and a spin-polarised core-hole run (72 atoms, 2×2×2 k-mesh): 64 s on 16 vCPUs (Intel Xeon).", "Together these used 17 vCPU-hours."]}}